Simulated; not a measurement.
{"formula": "SrPd2F8", "space_group": "C2/m", "property": "band gap", "method": {"name": "HSE06, without phonons or spin–orbit coupling", "program": "dft", "known_error": "In our one test on a magnet of a 4d or 5d metal HSE06's gap was about 2 eV wider than the measured one, and in 44 magnetic insulators of 3d metals it missed by 0.7 eV on average."}, "notes": ["Whether the gap is direct is judged in the zone of the magnetic cell, which is twice as large as the crystal's primitive cell and folds its bands.", "Excitations within a partly filled d shell can absorb light far below this gap.", "The remaining notes are on the crystal's structure and ground state.", "r²SCAN can choose the wrong magnetic order, or give one to a crystal that really has none."], "structure": {"cell": {"a": 9.781, "b": 7.66, "c": 4.47, "beta": 97.59}, "sites": [["Sr", "2a", 0, 0, 0], ["Pd", "4i", 0.3818, 0, 0.7285], ["F", "4i", 0.1836, 0, 0.696], ["F", "4i", 0.4097, 0, 0.2351], ["F", "8j", 0.1159, 0.2487, 0.2634]], "relaxed_in": "r²SCAN", "starting_structure": "a calculated one from the Alexandria database"}, "values": {"band_gap_eV": 3.24, "gap_type": "indirect, but nearly direct", "least_direct_gap_eV": 3.27, "sizes_of_the_largest_moments_within_atomic_spheres_μB": {"Pd": 0.61}}, "ground_state": {"method": "r²SCAN", "program": "dft", "energy_above_hull_meV_per_atom": 89, "band_gap_eV": 1.47, "magnetic_order": "antiferromagnetic"}, "run_times": {"this_property": ["HSE06 single point with band energies (22 atoms, 24 k-points, bands at 9 k-points, spin-polarised): 79 s on 16 vCPUs (AMD EPYC)."]}}